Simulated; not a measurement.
{"material": "P6/mmm LaZn₅(0001) on P6₃/mmc Dy(0001)", "family": "joints between two conductors", "design": {"substrate": "Dy", "film": "LaZn5", "fit": 1}, "method": "One abrupt interface between two stoichiometric slabs in vacuum, at 0 K, with the film strained to the substrate. Indices are on the axes of each space group's standard setting. Each crystal was relaxed beforehand in r²SCAN+rVV10 in VASP. The learned potential PET-MAD ranked its faces and endings, and with D3 chose the arrangement, and but for magnetic metals and some other magnets set the film's thinning and inner displacements and each slab's far face, which DFT holds as they are. r²SCAN+rVV10 in our DFT code (PAW, 480 eV, dipole correction) relaxed up to 6 Å on each side of the interface, and the same atoms of each slab alone, for up to three pairs of endings. The values are those of the pair with the highest work of separation less the cost of its two cuts, which is the potential's less what the bare slabs gain in DFT.", "check_against_measurements": {"summary": "The works were compared with published values for 30 pairs. The 6 pairs of solid elements, whose values rest on estimated surface energies, were 0.27 J/m² off (root mean square), but the 24 of a metal on a carbide, nitride or boride, mostly measured as liquid drops and then raised by 28% (the median by which the solid metals' calculated surface energies exceed their liquids' measured surface tensions), were 1.3 J/m² too high on average, and their differences hardly beat predicting none (1.15 against 1.26 J/m²). The work functions of 41 faces, nearly all of elements, were 0.31 eV off, and 0.11 eV too low on average. Works between other compounds, and the distance, are unchecked. About a fifth of the library was added after this comparison: most of its magnets, ordered alloys and semimetals, every crystal of over 24 atoms, and those with Pr, Nd or a noble gas.", "properties": {"work of separation": {"bar": "missed, with an error in a change of 1.18 J/m², against a bar of 0.45 and 1.44 for predicting no change", "least_change_taken_as_resolved": "1.45 J/m²"}, "contact potential": {"bar": "missed, with an error in a change of 0.41 eV, against a bar of 0.30 and 0.82 for predicting no change", "least_change_taken_as_resolved": "0.45 eV"}}}, "known_limit": "Where our DFT code holds a lanthanide's 4f shell in the core, it uses pslibrary's PAW files with an added f projector. That projector was set by agreement with VASP, so a repeat in VASP isn't wholly independent.", "warnings": ["The 4f electrons of Dy are held in the core, as for a trivalent atom, by pslibrary's PAW files with an added f projector that was set by agreement with VASP.", "Nothing tests how far the two crystals would react in time, or whether this interface could be grown. Other faces, endings or oxygen contents can give very different values."], "substrate": {"formula": "Dy", "space_group": "P6_3/mmc", "lattice_lengths_A": [3.62, 3.62, 5.563], "face": "(0001)", "cells_in_the_ending": 1, "outer_planes_before_relaxing": "Dy, Dy at 2.8 Å", "bare_work_function_eV": 3.35}, "film": {"formula": "LaZn5", "space_group": "P6/mmm", "lattice_lengths_A": [5.41, 5.41, 4.183], "face": "(0001)", "cells_in_the_ending": 1, "outer_planes_before_relaxing": "Zn₃, LaZn₂ at 2.1 Å", "on_the_relaxed_bare_face": "each element's outermost atom lies at a depth of 0.0 Å for Zn and 2.1 Å for La", "note": "The lattice lengths are the unstrained crystal's, and the bare levels the strained film's.", "bare_work_function_eV": 4.68}, "fit": "4 cells of LaZn₅(0001) on 9 of Dy(0001), with [2-1-10] along [11-20], in 102.1 Å² and 117 atoms; the film is strained by +0.4% and +0.4% in the plane and −0.3% along its normal", "values": {"work_of_separation_J_per_m2": 2.86, "shortest_distance_across_A": 2.85, "contact_potential_eV": 1.33}, "standard_errors": {}, "definitions": {"work_of_separation_J_per_m2": "The energy to part the interface into two relaxed slabs, with the film still strained.", "shortest_distance_across_A": "The shortest distance between an atom of the substrate and one of the film.", "contact_potential_eV": "The film's work function less the substrate's, on the bare faces that join."}, "search": ["the learned potential PET-MAD, with D3's dispersion, relaxed 32 placings of 2 pairs of endings, and has a work of separation of 2.74 J/m² for this one", "Dy ends, before relaxing and in one cell of its face, in Dy, Dy at 2.8 Å", "LaZn₅ ends, before relaxing and in one cell of its face, in Zn₃, LaZn₂ at 2.1 Å", "the potential has no spin, and was given Y in place of Dy"], "other_endings": ["in the same DFT with LaZn₅ ending in LaZn₂, Zn₃ at 2.1 Å, which ranks 0.76 J/m² behind: contact potential +0.44 eV and work of separation 2.10 J/m², with a bare work function of 3.79 eV for LaZn₅ and Zn–Dy nearest across (its joined cell's furthest atom, of Zn, moved 0.33 Å)"], "bonding": "shortest distance across 2.85 Å (Zn–Dy, the film's atom first); contacts within 1.17 times their covalent radii and 0.7 Å of both atoms' shortest: Zn–Dy 29.4 per nm² at 2.85–3.27 Å", "structure": {"cell_A": [[10.86, 0.0, 0.0], [-5.43, 9.405, 0.0], [0.0, 0.0, 38.4]], "symbols": "Dy Dy Dy Dy Dy Dy Dy Dy Dy Dy Dy Dy Dy Dy Dy Dy Dy Dy Dy Dy Dy Dy Dy Dy Dy Dy Dy Dy Dy Dy Dy Dy Dy Dy Dy Dy Dy Dy Dy Dy Dy Dy Dy Dy Dy La Zn Zn Zn Zn Zn La Zn Zn Zn Zn Zn La Zn Zn Zn Zn Zn La Zn Zn Zn Zn Zn La Zn Zn Zn Zn Zn La Zn Zn Zn Zn Zn La Zn Zn Zn Zn Zn La Zn Zn Zn Zn Zn La Zn Zn Zn Zn Zn La Zn Zn Zn Zn Zn La Zn Zn Zn Zn Zn La Zn Zn Zn Zn Zn", "substrate_atoms": 45, "positions_from_the_learned_potential_A": [[1.81, 1.03, 7.11], [0.0, 2.09, 9.85], [1.81, 1.04, 12.71], [-0.01, 2.1, 15.53], [1.81, 1.04, 18.26], [0.0, 4.17, 7.11], [-1.81, 5.22, 9.85], [-0.0, 4.18, 12.71], [-1.84, 5.21, 15.67], [0.05, 4.17, 18.46], [-1.81, 7.3, 7.11], [-3.62, 8.36, 9.85], [-1.81, 7.31, 12.71], [-3.62, 8.34, 15.54], [-1.78, 7.36, 18.45], [5.43, 1.03, 7.11], [3.62, 2.09, 9.85], [5.43, 1.04, 12.71], [3.63, 2.09, 15.53], [5.41, 1.01, 18.44], [3.62, 4.17, 7.11], [1.81, 5.22, 9.85], [3.62, 4.18, 12.71], [1.81, 5.2, 15.56], [3.57, 4.17, 18.44], [1.81, 7.3, 7.11], [0.0, 8.36, 9.85], [1.81, 7.31, 12.71], [-0.02, 8.37, 15.56], [1.8, 7.31, 18.26], [9.05, 1.03, 7.11], [7.24, 2.09, 9.85], [9.05, 1.04, 12.71], [7.24, 2.12, 15.67], [9.08, 1.0, 18.45], [7.24, 4.17, 7.11], [5.43, 5.22, 9.85], [7.24, 4.18, 12.71], [5.46, 5.2, 15.67], [7.22, 4.18, 19.04], [5.43, 7.3, 7.11], [3.62, 8.36, 9.85], [5.43, 7.31, 12.71], [3.65, 8.37, 15.57], [5.41, 7.35, 18.45], [4.48, 8.88, 31.27], [-3.66, 7.31, 31.29], [4.49, 5.74, 31.29], [-3.67, 8.87, 29.21], [-2.31, 6.52, 29.21], [5.84, 6.52, 29.2], [4.48, 8.88, 27.11], [-3.66, 7.31, 27.12], [4.48, 5.74, 27.12], [-3.66, 8.91, 25.03], [-2.27, 6.58, 25.06], [5.81, 6.58, 25.06], [4.49, 8.87, 22.82], [-3.65, 7.38, 23.03], [4.41, 5.77, 23.05], [-3.66, 8.74, 20.71], [-2.42, 6.34, 21.05], [5.93, 6.34, 21.08], [-0.95, 8.88, 31.27], [1.77, 7.31, 31.29], [-0.94, 5.74, 31.29], [1.76, 8.87, 29.21], [3.12, 6.52, 29.21], [0.41, 6.52, 29.2], [-0.95, 8.88, 27.11], [1.77, 7.31, 27.12], [-0.95, 5.74, 27.12], [1.77, 8.84, 25.03], [3.09, 6.54, 25.03], [0.44, 6.54, 25.03], [-0.94, 8.88, 22.81], [1.77, 7.3, 22.83], [-0.89, 5.78, 23.03], [1.78, 8.99, 20.72], [3.25, 6.46, 20.73], [0.31, 6.46, 20.72], [7.2, 4.17, 31.27], [-0.95, 2.6, 31.29], [7.2, 1.04, 31.29], [-0.95, 4.17, 29.21], [0.41, 1.82, 29.21], [8.56, 1.82, 29.2], [7.2, 4.17, 27.11], [-0.94, 2.6, 27.12], [7.2, 1.03, 27.12], [-0.88, 4.17, 25.06], [0.44, 1.8, 25.03], [8.59, 1.77, 25.06], [7.2, 4.17, 23.24], [-0.88, 2.56, 23.02], [7.2, 0.96, 23.04], [-1.16, 4.17, 21.05], [0.3, 1.88, 20.71], [8.44, 1.99, 21.06], [1.77, 4.17, 31.27], [4.48, 2.6, 31.29], [1.77, 1.04, 31.29], [4.48, 4.17, 29.21], [5.84, 1.82, 29.21], [3.13, 1.82, 29.2], [1.77, 4.17, 27.11], [4.49, 2.6, 27.12], [1.77, 1.03, 27.12], [4.42, 4.17, 25.06], [5.81, 1.77, 25.06], [3.09, 1.8, 25.04], [1.77, 4.17, 22.81], [4.42, 2.57, 23.04], [1.77, 1.04, 22.82], [4.69, 4.17, 21.07], [5.94, 2.0, 21.07], [3.26, 1.9, 20.72]], "relaxed_positions_A": [[1.81, 1.03, 7.11], [0.0, 2.09, 9.85], [1.81, 1.04, 12.71], [-0.03, 2.1, 15.46], [1.8, 1.04, 18.13], [0.0, 4.17, 7.11], [-1.81, 5.22, 9.85], [0.0, 4.18, 12.71], [-1.84, 5.22, 15.57], [0.03, 4.17, 18.34], [-1.81, 7.3, 7.11], [-3.62, 8.36, 9.85], [-1.81, 7.31, 12.71], [-3.62, 8.34, 15.45], [-1.79, 7.34, 18.35], [5.43, 1.03, 7.11], [3.62, 2.09, 9.85], [5.43, 1.04, 12.71], [3.64, 2.1, 15.45], [5.42, 1.01, 18.34], [3.62, 4.17, 7.11], [1.81, 5.22, 9.85], [3.62, 4.18, 12.71], [1.8, 5.2, 15.48], [3.6, 4.18, 18.32], [1.81, 7.3, 7.11], [0.0, 8.36, 9.85], [1.81, 7.31, 12.71], [-0.04, 8.38, 15.49], [1.8, 7.31, 18.13], [9.05, 1.03, 7.11], [7.24, 2.09, 9.85], [9.05, 1.04, 12.71], [7.23, 2.11, 15.57], [9.07, 1.01, 18.34], [7.24, 4.17, 7.11], [5.43, 5.22, 9.85], [7.24, 4.18, 12.71], [5.45, 5.21, 15.58], [7.23, 4.17, 18.88], [5.43, 7.3, 7.11], [3.62, 8.36, 9.85], [5.43, 7.31, 12.71], [3.64, 8.37, 15.49], [5.42, 7.32, 18.33], [4.49, 8.88, 31.25], [-3.66, 7.31, 31.27], [4.49, 5.74, 31.27], [-3.66, 8.87, 29.19], [-2.3, 6.52, 29.19], [5.85, 6.52, 29.18], [4.49, 8.88, 27.09], [-3.65, 7.3, 27.1], [4.49, 5.74, 27.1], [-3.66, 8.9, 24.98], [-2.27, 6.56, 25.01], [5.82, 6.56, 25.02], [4.49, 8.87, 22.75], [-3.65, 7.37, 22.95], [4.44, 5.77, 22.96], [-3.66, 8.76, 20.61], [-2.42, 6.32, 20.95], [5.95, 6.33, 20.96], [-0.94, 8.88, 31.25], [1.77, 7.31, 31.27], [-0.94, 5.74, 31.27], [1.77, 8.87, 29.19], [3.13, 6.52, 29.19], [0.42, 6.52, 29.18], [-0.94, 8.88, 27.09], [1.78, 7.3, 27.1], [-0.94, 5.74, 27.1], [1.78, 8.85, 24.98], [3.11, 6.54, 24.98], [0.44, 6.53, 24.98], [-0.94, 8.88, 22.73], [1.78, 7.3, 22.75], [-0.89, 5.78, 22.94], [1.79, 8.99, 20.62], [3.24, 6.46, 20.61], [0.34, 6.46, 20.61], [7.2, 4.17, 31.25], [-0.94, 2.6, 31.27], [7.21, 1.04, 31.27], [-0.95, 4.17, 29.19], [0.41, 1.82, 29.19], [8.56, 1.82, 29.18], [7.2, 4.17, 27.09], [-0.94, 2.6, 27.1], [7.2, 1.03, 27.1], [-0.9, 4.17, 25.02], [0.44, 1.81, 24.97], [8.58, 1.79, 25.02], [7.2, 4.17, 23.18], [-0.89, 2.57, 22.95], [7.2, 0.98, 22.95], [-1.16, 4.17, 20.95], [0.32, 1.88, 20.6], [8.45, 2.01, 20.94], [1.77, 4.17, 31.25], [4.49, 2.6, 31.27], [1.78, 1.04, 31.27], [4.48, 4.17, 29.19], [5.84, 1.82, 29.19], [3.13, 1.82, 29.18], [1.77, 4.17, 27.09], [4.49, 2.6, 27.1], [1.77, 1.03, 27.1], [4.45, 4.17, 25.02], [5.82, 1.78, 25.01], [3.1, 1.81, 24.98], [1.77, 4.17, 22.75], [4.44, 2.57, 22.95], [1.78, 1.04, 22.76], [4.71, 4.17, 20.96], [5.96, 2.02, 20.96], [3.23, 1.89, 20.61]], "largest_force_eV_per_A": 0.019}, "run_times": ["structure search with the learned potential PET-MAD and D3 (117 atoms): 93 s on 16 vCPUs (AMD EPYC).", "r²SCAN+rVV10 relaxation of a slab in our DFT code, 5 runs (45 to 117 atoms): 78 to 714 s each on 16 vCPUs (Intel Xeon).", "r²SCAN+rVV10 single point of a slab in our DFT code, 5 runs (45 to 117 atoms): 91 to 756 s each on 16 vCPUs (Intel Xeon)."]}